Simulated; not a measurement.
{"formula": "KHF2", "space_group": "I4/mcm", "property": "point defect", "of": {"defect": "interstitial Cu"}, "method": {"name": "DD-RSH-CAM supercell at one k-point, with the atoms held where r²SCAN left them after a search in PBEsol, and corrected for its size", "program": "VASP 6.6.1, with our DFT code for the band gap and the permittivities, and pydefect 0.10.1 for the correction", "known_error": "Only four levels of V to Ni in semiconductors were checked, which were 0.5 eV from measured ones on average and up to 1.2."}, "notes": ["Charges from +3 to −1 were calculated, in a supercell of 64 atoms whose images lie 10.4 Å apart. There, at one mean-value k-point, away from Γ, VASP relaxed twelve defect structures with PBEsol, and then, with r²SCAN, the best at each charge that the defect held. A relaxation stops, often at its first step in the second functional, once it is predicted to gain under 4 meV more in the first or 8 meV in the second, and that gain is counted. One that runs out of steps may have up to 50 meV left. The size correction (after Kumagai and Oba) uses a static permittivity of 4.5 to 6.9 by axis.", "The remaining notes are on the crystal's structure and ground state.", "The gap of a halide in r²SCAN is typically 25 to 35% too narrow, by our tests."], "caution": "Some of these results are doubtful; see the notes after them.", "values": {"host_band_gap_eV": 14.03, "stable_charges": [3, 2, 1, 0, -1], "further_charges_may_be_stable": true, "transition_levels": [{"charges": "+3/+2", "above_valence_band_eV": 0.78, "below_conduction_band_eV": 13.25}, {"charges": "+2/+1", "above_valence_band_eV": 8.28, "below_conduction_band_eV": 5.75}, {"charges": "+1/0", "above_valence_band_eV": 10.83, "below_conduction_band_eV": 3.2}, {"charges": "0/-1", "above_valence_band_eV": 11.12, "below_conduction_band_eV": 2.91}]}, "structure": {"cell": {"a": 5.615, "c": 6.731}, "sites": [["K", "4a", 0, 0, 0.25], ["H", "4d", 0, 0.5, 0], ["F", "8h", 0.1434, 0.6434, 0]], "relaxed_in": "r²SCAN", "starting_structure": "a measured one from the Crystallography Open Database"}, "ground_state": {"method": "r²SCAN", "program": "our DFT code", "energy_above_hull_meV_per_atom": 0, "magnetic_order": "none"}, "notes_on_the_results": {"notes": ["VASP then ran DD-RSH-CAM on five of the defect's structures and on the perfect cell, with the atoms held. Those are the states that were stable in r²SCAN or might become so, with any other spin that lay lowest in PBEsol but that neither of the two could hold, and the hybrid hasn't tested any other charge. The valence-band top is the perfect cell's highest level, moved by r²SCAN's step from its k-point to the true top, and the gap of 14.0 eV is DD-RSH-CAM's by our DFT code. DD-RSH-CAM's share of exact exchange falls from 100% at short range to 53% at long range, which is the inverse of the crystal's electronic permittivity, and is half way between at 0.3 Å.", "As the Fermi level rises through the gap, the defect's charge goes from +3 to +2, then +1, then 0, then −1. (+3/+2) lies 0.78 eV above the valence-band top and 13.25 eV below the conduction-band bottom. (+2/+1) lies 8.28 eV above the valence-band top and 5.75 eV below the conduction-band bottom. (+1/0) lies 10.83 eV above the valence-band top and 3.20 eV below the conduction-band bottom. (0/−1) lies 11.12 eV above the valence-band top and 2.91 eV below the conduction-band bottom.", "Counting from the valence-band top, the study from r²SCAN's energies, in HSE06's gap of 9.4 eV, has (+2/+1) at 3.47 eV; (+1/0) at 7.28 eV; (0/−1) at 7.35 eV. That puts (+2/+1) 5.92 eV, (+1/0) 2.12 eV and (0/−1) 2.05 eV below HSE06's conduction-band bottom.", "At a charge of +1, it has 2 F at 1.84 to 1.87 Å, and 2 K atoms have moved 0.7 to 0.8 Å away from it. At a charge of +2, with one unpaired electron and 90% of the atoms' spin on one Cu, it has 4 F at 1.85 to 1.92 Å, and one K atom has moved 1.5 Å away from it. At a charge of 0, with one unpaired electron and 57% of the atoms' spin on one Cu, it has 1 F at 2.05 Å and 1 H at 2.10 Å, and one F atom has moved 1.4 Å away from it. At a charge of +3, it has 4 F at 1.76 to 1.80 Å, and one K atom has moved 1.6 Å away from it. At a charge of −1, it has 1 H at 2.25 Å, 2 F at 2.60 to 2.70 Å and 2 K at 2.78 Å, and one F atom has moved 2.0 Å away from it.", "At a charge of +3, DD-RSH-CAM leaves a force of 2.2 eV/Å, net of any in the perfect cell, on an atom, so that state might gain up to some tenths of an eV by relaxing.", "At a charge of −1 at least one starting structure didn't settle, or rearranged the whole cell, and is left out. Where Cu has a partly filled d or f shell, its levels are less sure, since its structures and spins come from semilocal functionals, and a hybrid too can misplace such a shell.", "No charge more positive than +3 was calculated, though it may reach one, so a level may be missing. Each charge's spin was chosen at a k-point that splits degenerate levels, and in PBEsol unless another came close there, so a higher one may be the true one. Only its likeliest places were calculated, so a lower one may have been missed. At a charge of −1 it has pushed one F so far that it may have taken that atom's site, and left that atom as the interstitial. The two may then cost less apart. Only the nearest neighbours are listed, so longer bonds may be left out.", "In the study in r²SCAN, the last hole at a charge of +3 is bound hardly more deeply, if at all, than one that traps itself in the perfect crystal, which gains 2.24 eV with its self-interaction avoided. So it may belong or pass to the host, and that charge may not be stable. In our tests on seven alkali halides, DD-RSH-CAM's gap was within 0.45 eV of the measured one in five, and 0.8 and 1.3 eV too wide in the two fluorides. So this gap may be too wide, and levels may lie nearer one edge or both than is given."]}, "run_times": {"this_property": ["Our DFT code, r²SCAN DFPT permittivity and Born charges with their ground state (8 atoms, 5×5×5 k-mesh, further k-points of its own for the field's response): 7 s on 4 vCPUs (AMD EPYC).", "Our DFT code, RPA@r²SCAN dielectric matrix at one q-point with its ground state (8 atoms, 4 k-points, 952 empty bands, 150 eV screening cutoff): 6 s on 16 vCPUs (AMD EPYC).", "Our DFT code, DD-RSH-CAM single point (8 atoms, 75 k-points): 13 s on 16 vCPUs (AMD EPYC).", "Our DFT code, DD-RSH-CAM's screened stand-in single point with band energies (8 atoms, 75 k-points, bands at 1 k-point): 16 s on 16 vCPUs (AMD EPYC).", "Our DFT code, r²SCAN single point (8 atoms, 5×5×5 k-mesh): 5 s on 4 vCPUs (AMD EPYC).", "Our DFT code, HSE06 single point with band energies, 2 runs (8 atoms, 75 k-points): 11 s (bands at 1 k-point) and 13 s (bands at 2 k-points) on 16 vCPUs (AMD EPYC).", "Our DFT code, r²SCAN single point with band energies (8 atoms, 6×6×6 k-mesh, bands at 4 k-points): 6 s on 4 vCPUs (AMD EPYC).", "Our DFT code, r²SCAN DFPT Γ-point phonons, permittivity and Born charges with their ground state (8 atoms, 5×5×5 k-mesh, further k-points of its own for the field's response): 14 s on 16 vCPUs (AMD EPYC).", "pydefect, finite-size charge corrections, 19 runs: 2 to 3 s each on 4 vCPUs (AMD EPYC), summing to 42 s.", "Its runs, timed or not, include those on the perfect crystal, and the semilocal search for the defect's structures."]}}